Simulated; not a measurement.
{"series": "Responses to fields and strains: AlN with 4 X on cation sites and 4 Hf on cation sites, in a cell of 48 formula units, as a film at -3% strain", "what_changes": "the element X", "about": "These values are gathered from the members' own records, and the series may have further members that aren't given here. A pair of members is compared in the methods that have both. The methods disagree on it if two put it in opposite orders, each by more than any stated margin, and it's otherwise too close to tell if one is within that margin. Signs are counted likewise. A percentage is null where the mean size is within the margin. Agreement between methods doesn't show that they're right.", "quantities": [{"quantity": "the wurtzite phase's static permittivity along c", "methods_and_checks": ["DFT, for one domain at 0 K, from structures that the learned potential PET-MAD proposed. Each functional has its own relaxations. Against measurements, the static permittivity of stress-free cells in r²SCAN+rVV10 had errors of −35 to +15% (9 values) in AlN and its alloys."], "members": [{"member": "Mg", "r²SCAN+rVV10": 9.95, "r²SCAN": 9.99, "PBEsol": 10.65, "LDA": 10.4}, {"member": "Ca", "r²SCAN+rVV10": 10.28, "r²SCAN": 10.33, "PBEsol": 10.98, "LDA": 10.73}, {"member": "Zn", "r²SCAN+rVV10": 10.46, "r²SCAN": 10.52, "PBEsol": 11.16, "LDA": 10.87}], "agreement": {"margin": 0.05, "all methods": {"on_each_member's_sign": {"agree": 3, "disagree": 0}, "on_each_pair's_order": {"agree": 3, "disagree": 0}}, "r²SCAN against r²SCAN+rVV10": {"on_each_member's_sign": {"agree": 3, "disagree": 0}, "on_each_pair's_order": {"agree": 3, "disagree": 0}, "mean_difference": 0.05, "mean_absolute_difference_as_percent_of_the_mean_size": 0.5, "mean_absolute_difference_in_changes_between_members_as_percent_of_their_mean_size": 3.9}, "PBEsol against r²SCAN+rVV10": {"on_each_member's_sign": {"agree": 3, "disagree": 0}, "on_each_pair's_order": {"agree": 3, "disagree": 0}, "mean_difference": 0.7, "mean_absolute_difference_as_percent_of_the_mean_size": 6.8, "mean_absolute_difference_in_changes_between_members_as_percent_of_their_mean_size": 0.0}, "LDA against r²SCAN+rVV10": {"on_each_member's_sign": {"agree": 3, "disagree": 0}, "on_each_pair's_order": {"agree": 3, "disagree": 0}, "mean_difference": 0.437, "mean_absolute_difference_as_percent_of_the_mean_size": 4.3, "mean_absolute_difference_in_changes_between_members_as_percent_of_their_mean_size": 7.8}}}, {"quantity": "the wurtzite phase's e33, in C/m²", "methods_and_checks": ["DFT, for one domain at 0 K, from structures that the learned potential PET-MAD proposed. Each functional has its own relaxations. Against measurements, the constants e of stress-free cells in r²SCAN+rVV10 had errors of −13 to +24% (14 values) in AlN and its alloys."], "members": [{"member": "Mg", "r²SCAN+rVV10": 1.29, "r²SCAN": 1.24, "PBEsol": 1.35, "LDA": 1.42}, {"member": "Ca", "r²SCAN+rVV10": 1.06, "r²SCAN": 1.01, "PBEsol": 1.12, "LDA": 1.18}, {"member": "Zn", "r²SCAN+rVV10": 1.24, "r²SCAN": 1.19, "PBEsol": 1.31, "LDA": 1.38}], "agreement": {"margin": 0.015, "all methods": {"on_each_member's_sign": {"agree": 3, "disagree": 0}, "on_each_pair's_order": {"agree": 3, "disagree": 0}}, "r²SCAN against r²SCAN+rVV10": {"on_each_member's_sign": {"agree": 3, "disagree": 0}, "on_each_pair's_order": {"agree": 3, "disagree": 0}, "mean_difference": -0.05, "mean_absolute_difference_as_percent_of_the_mean_size": 4.2, "mean_absolute_difference_in_changes_between_members_as_percent_of_their_mean_size": 0.0}, "PBEsol against r²SCAN+rVV10": {"on_each_member's_sign": {"agree": 3, "disagree": 0}, "on_each_pair's_order": {"agree": 3, "disagree": 0}, "mean_difference": 0.0633, "mean_absolute_difference_as_percent_of_the_mean_size": 5.3, "mean_absolute_difference_in_changes_between_members_as_percent_of_their_mean_size": 4.3}, "LDA against r²SCAN+rVV10": {"on_each_member's_sign": {"agree": 3, "disagree": 0}, "on_each_pair's_order": {"agree": 3, "disagree": 0}, "mean_difference": 0.13, "mean_absolute_difference_as_percent_of_the_mean_size": 10.9, "mean_absolute_difference_in_changes_between_members_as_percent_of_their_mean_size": 8.7}}}, {"quantity": "the wurtzite phase's d33 with its plane clamped, in pm/V", "methods_and_checks": ["DFT, for one domain at 0 K, from structures that the learned potential PET-MAD proposed. Each functional has its own relaxations. Against measurements, the constants d of stress-free cells in r²SCAN+rVV10 had errors of −22 to +28% (9 values) in AlN and its alloys."], "members": [{"member": "Mg", "r²SCAN+rVV10": 3.34, "r²SCAN": 3.23, "PBEsol": 3.77, "LDA": 3.78}, {"member": "Ca", "r²SCAN+rVV10": 2.9, "r²SCAN": 2.78, "PBEsol": 3.29, "LDA": 3.33}, {"member": "Zn", "r²SCAN+rVV10": 3.08, "r²SCAN": 2.97, "PBEsol": 3.5, "LDA": 3.51}], "agreement": {"margin": 0.05, "all methods": {"on_each_member's_sign": {"agree": 3, "disagree": 0}, "on_each_pair's_order": {"agree": 3, "disagree": 0}}, "r²SCAN against r²SCAN+rVV10": {"on_each_member's_sign": {"agree": 3, "disagree": 0}, "on_each_pair's_order": {"agree": 3, "disagree": 0}, "mean_difference": -0.113, "mean_absolute_difference_as_percent_of_the_mean_size": 3.6, "mean_absolute_difference_in_changes_between_members_as_percent_of_their_mean_size": 2.3}, "PBEsol against r²SCAN+rVV10": {"on_each_member's_sign": {"agree": 3, "disagree": 0}, "on_each_pair's_order": {"agree": 3, "disagree": 0}, "mean_difference": 0.413, "mean_absolute_difference_as_percent_of_the_mean_size": 13.3, "mean_absolute_difference_in_changes_between_members_as_percent_of_their_mean_size": 9.1}, "LDA against r²SCAN+rVV10": {"on_each_member's_sign": {"agree": 3, "disagree": 0}, "on_each_pair's_order": {"agree": 3, "disagree": 0}, "mean_difference": 0.433, "mean_absolute_difference_as_percent_of_the_mean_size": 13.9, "mean_absolute_difference_in_changes_between_members_as_percent_of_their_mean_size": 2.3}}}, {"quantity": "the wurtzite phase's thickness coupling kt², in %", "methods_and_checks": ["DFT, for one domain at 0 K, from structures that the learned potential PET-MAD proposed. Each functional has its own relaxations. Against measurements, the coupling of stress-free cells in r²SCAN+rVV10 had errors of −4 to +94% (7 values) in AlN and its alloys."], "members": [{"member": "Mg", "r²SCAN+rVV10": 4.7, "r²SCAN": 4.3, "PBEsol": 5.1, "LDA": 5.5}, {"member": "Ca", "r²SCAN+rVV10": 3.3, "r²SCAN": 3.0, "PBEsol": 3.6, "LDA": 4.0}, {"member": "Zn", "r²SCAN+rVV10": 3.9, "r²SCAN": 3.6, "PBEsol": 4.4, "LDA": 4.8}], "agreement": {"margin": 0.15, "all methods": {"on_each_member's_sign": {"agree": 3, "disagree": 0}, "on_each_pair's_order": {"agree": 3, "disagree": 0}}, "r²SCAN against r²SCAN+rVV10": {"on_each_member's_sign": {"agree": 3, "disagree": 0}, "on_each_pair's_order": {"agree": 3, "disagree": 0}, "mean_difference": -0.333, "mean_absolute_difference_as_percent_of_the_mean_size": 8.4, "mean_absolute_difference_in_changes_between_members_as_percent_of_their_mean_size": 7.1}, "PBEsol against r²SCAN+rVV10": {"on_each_member's_sign": {"agree": 3, "disagree": 0}, "on_each_pair's_order": {"agree": 3, "disagree": 0}, "mean_difference": 0.4, "mean_absolute_difference_as_percent_of_the_mean_size": 10.1, "mean_absolute_difference_in_changes_between_members_as_percent_of_their_mean_size": 14.3}, "LDA against r²SCAN+rVV10": {"on_each_member's_sign": {"agree": 3, "disagree": 0}, "on_each_pair's_order": {"agree": 3, "disagree": 0}, "mean_difference": 0.8, "mean_absolute_difference_as_percent_of_the_mean_size": 20.2, "mean_absolute_difference_in_changes_between_members_as_percent_of_their_mean_size": 14.3}}}, {"quantity": "the wurtzite phase's C33, in GPa", "methods_and_checks": ["DFT, for one domain at 0 K, from structures that the learned potential PET-MAD proposed. Each functional has its own relaxations. Against measurements, the stiffness of stress-free cells in r²SCAN+rVV10 had errors of −16 to +14% (19 values) in AlN and its alloys."], "members": [{"member": "Mg", "r²SCAN+rVV10": 387.0, "r²SCAN": 385.0, "PBEsol": 359.0, "LDA": 376.0}, {"member": "Ca", "r²SCAN+rVV10": 364.0, "r²SCAN": 363.0, "PBEsol": 339.0, "LDA": 354.0}, {"member": "Zn", "r²SCAN+rVV10": 402.0, "r²SCAN": 400.0, "PBEsol": 374.0, "LDA": 392.0}], "agreement": {"margin": 1.5, "all methods": {"on_each_member's_sign": {"agree": 3, "disagree": 0}, "on_each_pair's_order": {"agree": 3, "disagree": 0}}, "r²SCAN against r²SCAN+rVV10": {"on_each_member's_sign": {"agree": 3, "disagree": 0}, "on_each_pair's_order": {"agree": 3, "disagree": 0}, "mean_difference": -1.67, "mean_absolute_difference_as_percent_of_the_mean_size": 0.4, "mean_absolute_difference_in_changes_between_members_as_percent_of_their_mean_size": 2.6}, "PBEsol against r²SCAN+rVV10": {"on_each_member's_sign": {"agree": 3, "disagree": 0}, "on_each_pair's_order": {"agree": 3, "disagree": 0}, "mean_difference": -27.0, "mean_absolute_difference_as_percent_of_the_mean_size": 7.0, "mean_absolute_difference_in_changes_between_members_as_percent_of_their_mean_size": 7.9}, "LDA against r²SCAN+rVV10": {"on_each_member's_sign": {"agree": 3, "disagree": 0}, "on_each_pair's_order": {"agree": 3, "disagree": 0}, "mean_difference": -10.3, "mean_absolute_difference_as_percent_of_the_mean_size": 2.7, "mean_absolute_difference_in_changes_between_members_as_percent_of_their_mean_size": 2.6}}}]}